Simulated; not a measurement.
{"formula": "AgSbOS", "space_group": "Pbcm", "property": "electric field gradients and quadrupole couplings", "method": {"name": "r²SCAN", "program": "dft", "known_error": "In our tests on 74 crystals, 83 quadrupole couplings of various elements lay typically 10% from the measured ones, and within 25% four times in five, though small ones can be far off."}, "notes": ["The gradients are for atoms at rest. Vzz is the tensor's principal value of largest size. A coupling is the size of eQVzz/h, for the isotope's tabulated quadrupole moment Q (Stone, IAEA, INDC(NDS)-0833, 2021). A site's number counts its element's sites in the structure's order.", "Spin–orbit coupling is left out, which can move the gradients at and beside Sb. In our tests it moved some heavy elements' by next to nothing, and Bi's in Bi₂Se₃ by over half.", "The remaining notes are on the crystal's structure and ground state.", "r²SCAN puts Cu's and Ag's filled d levels too high, so such a compound's gap is typically 0.6 to 1.1 eV too narrow, and can close."], "caution": "Some of these results are doubtful; see the notes after them.", "structure": {"cell": {"a": 9.88, "b": 5.742, "c": 10.704}, "sites": [["Ag", "8e", 0.0287, 0.1197, 0.1164], ["Sb", "4c", 0.4006, 0.25, 0], ["Sb", "4d", 0.3355, 0.818, 0.25], ["O", "8e", 0.4686, 0.5618, 0.6123], ["S", "4c", 0.8254, 0.25, 0], ["S", "4d", 0.2293, 0.2035, 0.25]], "relaxed_in": "r²SCAN", "starting_structure": "a calculated one from the Open Quantum Materials Database"}, "values": {"sites": {"Ag": {"Vzz_1e21_V_per_m2": -11.8, "asymmetry": 0.91}, "Sb1": {"Vzz_1e21_V_per_m2": -24.7, "asymmetry": 0.44, "Vzz_axis": "along a", "isotope": "121Sb", "quadrupole_coupling_size_MHz": 324, "highest_NQR_line_MHz": 94.0}, "Sb2": {"Vzz_1e21_V_per_m2": -34.3, "asymmetry": 0.14, "Vzz_axis": "along b", "isotope": "121Sb", "quadrupole_coupling_size_MHz": 450, "highest_NQR_line_MHz": 134}, "O": {"Vzz_1e21_V_per_m2": -8.27, "asymmetry": 0.63, "isotope": "17O", "quadrupole_coupling_size_MHz": 5.12, "highest_NQR_line_MHz": 1.44}, "S1": {"Vzz_1e21_V_per_m2": -6.5, "asymmetry": 0.7, "isotope": "33S", "quadrupole_coupling_size_MHz": 10.9, "highest_NQR_line_MHz": 5.88}, "S2": {"Vzz_1e21_V_per_m2": 8.3, "asymmetry": 0.89, "isotope": "33S", "quadrupole_coupling_size_MHz": 13.9, "highest_NQR_line_MHz": 7.83}}}, "ground_state": {"method": "r²SCAN", "program": "dft", "energy_above_hull_meV_per_atom": 47, "magnetic_order": "none"}, "notes_on_the_results": {"notes": ["By Löwdin's projections, Sb1's p orbital along the axis of Vzz holds 0.76 electrons, and the two across it 0.55 each on average; Sb2's p orbital along the axis of Vzz holds 0.88 electrons, and the two across it 0.59 each on average. These counts move charge from anions to cations, so they compare only between sites with like neighbours, and to about 0.03 electron. In our tests such counts followed large changes of a gradient, but not always those of about 10%.", "Where the asymmetry is near 1, Vzz's sign and axis say little."]}, "run_times": {"this_property": ["r²SCAN single point with electric field gradients (32 atoms, 72 k-points): 14 s on 16 vCPUs (AMD EPYC).", "r²SCAN single point (32 atoms, 72 k-points): 22 s on 16 vCPUs (AMD EPYC).", "Together these used 9.6 vCPU-minutes."]}}